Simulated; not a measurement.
{"formula": "SrHfO3", "space_group": "P4mm", "property": "band gap", "method": {"name": "HSE06, without phonons or spin–orbit coupling, but for the values that name the coupling", "program": "dft", "known_error": "In our tests on crystals other than halides to which it gave 4 to 6 eV, HSE06 missed 14 measured band gaps by 0.4 eV on average, nearly always too narrow, and 28 edges of absorption by as much, either way."}, "notes": ["The change that spin–orbit coupling makes to the gap is from HSE06 made self-consistent with it."], "caution": "The crystal's structure or ground state is in some doubt; see the notes after the results.", "values": {"band_gap_eV": 5.36, "gap_type": "indirect", "valence_top_at": "A", "conduction_bottom_at": "Γ", "least_direct_gap_eV": 5.66, "least_direct_gap_at": "Γ", "band_gap_with_spin_orbit_eV": 5.3, "least_direct_gap_with_spin_orbit_eV": 5.48}, "measured": ["Measured on SrHfO3 (cubic perovskite, Pm-3m): band gap 6.1 eV.", "Measured on SrHfO3 (Pnma): band gap 6.1 eV (film, spectroscopic ellipsometry)."], "structure": {"cell": {"a": 4.118, "c": 4.12}, "sites": [["Sr", "1a", 0, 0, 0], ["Hf", "1b", 0.5, 0.5, 0.4885], ["O", "1b", 0.5, 0.5, 0.9847], ["O", "2c", 0.5, 0, 0.4786]], "relaxed_in": "r²SCAN", "starting_structure": "a calculated one from the Materials Project"}, "ground_state": {"method": "r²SCAN", "program": "dft", "energy_above_hull_meV_per_atom": 39, "band_gap_eV": 4.37, "band_gap_with_spin_orbit_eV": 4.29, "magnetic_order": "none"}, "notes_on_the_results": {"notes": ["The remaining notes are on the crystal's structure and ground state.", "The crystal lies 39 meV per atom above another structure of this formula, one from the Materials Project in space group Pnma."]}, "run_times": {"this_property": ["HSE06 single point with band energies (5 atoms, 5×5×5 k-mesh, bands at 5 k-points): 8 s on 16 vCPUs (AMD EPYC).", "HSE06 single point (5 atoms, 54 k-points): 4 s on 16 vCPUs (AMD EPYC).", "HSE06+SOC single point (5 atoms, 54 k-points): 17 s on 16 vCPUs (AMD EPYC).", "Together these used 7.7 vCPU-minutes."]}}